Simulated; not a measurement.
{"formula": "MgGeSb2", "space_group": "I-42d", "property": "piezoelectric response", "method": {"name": "r²SCAN+rVV10, from the Berry phases and stresses of strained cells, the Born charges and the vibrations at Γ, at 0 K, with the response to a field in r²SCAN", "program": "dft", "known_error": "In our tests of r²SCAN on three crystals like wurtzite, d₃₃ was 2 to 20% from the measured one, and a soft crystal's coefficients, or those whose electrons' and atoms' parts largely cancel, can be much further off."}, "notes": ["The coefficients are the independent ones of one domain, in Voigt's notation, with x along a and y in the plane of a and b. e is for a held strain, and d for a free crystal.", "The values leave out spin–orbit coupling.", "The remaining notes are on the crystal's structure and ground state.", "Without spin–orbit coupling, a narrow gap in r²SCAN+rVV10 of a compound of Sb, Te, Hg or Tl can be too wide as well as too narrow.", "With spin–orbit coupling a gap in r²SCAN+rVV10 is usually too narrow, so it needn't be nearer the real one than the gap without."], "caution": "Some of these results are doubtful; see the notes after them.", "values": {"largest_longitudinal_e_C_per_m2": 0.03, "largest_longitudinal_d_pC_per_N": 0.5, "largest_shear_d_pC_per_N": 1.7, "size_of_hydrostatic_d_pC_per_N": 0.0, "largest_longitudinal_g_mV_m_per_N": 3.9, "largest_thickness_coupling_k2_percent": 0.0, "largest_shear_thickness_coupling_k2_percent": 0.1, "largest_clamped_film_e31f_C_per_m2": 0.05, "largest_harvesting_figure_GPa": 0.0, "e_C_per_m2": {"e14": 0.05, "e36": -0.02}, "d_pC_per_N": {"d14": 1.7, "d36": -0.9}, "elastic_constants_GPa": {"C11": 67.8, "C12": 36.4, "C13": 38.2, "C33": 58.1, "C44": 28.8, "C66": 24.7}}, "structure": {"cell": {"a": 6.41, "c": 12.089}, "sites": [["Mg", "4a", 0, 0, 0], ["Ge", "4b", 0, 0, 0.5], ["Sb", "8d", 0.2717, 0.25, 0.125]], "relaxed_in": "r²SCAN+rVV10", "starting_structure": "a calculated one from the Alexandria database"}, "ground_state": {"method": "r²SCAN+rVV10", "program": "dft", "energy_above_hull_meV_per_atom": 94, "magnetic_order": "none"}, "notes_on_the_results": {"notes": ["The longitudinal e is largest in size along (x, y, z) = (0.58, 0.58, 0.58), at +0.03 C/m². Of that, −0.40 comes from the electrons with the atoms held, and +0.43 from the atoms' shifts, to which the vibration at 263 cm⁻¹ (81% Mg and 17% Sb, by kinetic energy) gives +0.25.", "A plate's most nearly longitudinal thickness vibration has a coupling k² of under 0.1%, however the plate is cut. A shear thickness vibration's k² is up to 0.1%, with the normal along the lattice's [110]. Its motion is along (x, y, z) = (0.00, 0.00, 1.00), with an e of 0.05 C/m² in size and a stiffness at zero field of 28.8 GPa. The static permittivity along that normal is 14.1.", "In a film that its substrate holds in the plane, the transverse coefficient e₃₁,f, which is the charge on its faces for a stretch in the plane, is up to 0.05 C/m² in size, with the film's normal along a. The harvesting figure e₃₁,f²/ε is under 0.1 GPa.", "In size, the largest longitudinal d is 0.5 pC/N, along (x, y, z) = (0.58, 0.58, 0.58). The largest voltage coefficient g of a plate with electrodes on its faces, which is d over the free crystal's permittivity, both along its normal, is 3.9 mV m/N, along (x, y, z) = (0.58, 0.58, 0.57). The largest shear coefficient of any cut is 1.7 pC/N in size, with the field along a, and the shear in the plane normal to the field. The crystal isn't polar, so an equal pressure on all sides gives no polarisation.", "No total e here reaches 0.1 C/m², and two programs' values can differ by 0.02 C/m², so e and the figures that follow from it are rough."]}, "run_times": {"this_property": ["r²SCAN+rVV10 finite-difference Γ-point phonons with their ground state (8 atoms, 147 k-points): 69 s on 16 vCPUs (AMD EPYC).", "r²SCAN DFPT permittivity and Born charges with their ground state (8 atoms, 147 k-points, further k-points of its own for the field's response): 42 s on 16 vCPUs (AMD EPYC).", "r²SCAN+rVV10 single point with Berry-phase polarisation, 3 runs (8 atoms, 7×7×7 k-mesh): 82 s to 2.0 min each on 4 vCPUs (AMD EPYC), summing to 5.3 min.", "r²SCAN+rVV10 single point with Berry-phase polarisation, 2 runs (8 atoms, 7×7×7 k-mesh): 50 to 51 s each on 16 vCPUs (AMD EPYC).", "Together these used 78 vCPU-minutes."]}}